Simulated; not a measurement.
{"formula": "La2BiCuS5", "space_group": "Pnma", "property": "Bader charges", "method": {"name": "r²SCAN, with Bader's analysis of the density", "program": "our DFT code", "known_error": "In our tests on over 100 crystals, our DFT code's and VASP's mean charges of an element differed by 0.01 e in the median, and by about 0.3 e at most, in perchlorates, where our DFT code's match a calculation with all the electrons."}, "notes": ["Sites are numbered by element in the order of the structure's list, and are given only where an element's atoms differ by 0.05 e or more.", "A Bader charge is not an oxidation state: in a salt it's usually smaller, and in an alloy it also counts how the atoms share the space.", "Our own script averages the atoms' charges, and gives any maximum of the density on a bond between two like atoms of a non-metal or metalloid to those atoms.", "The values leave out spin–orbit coupling.", "The remaining notes are on the crystal's structure and ground state.", "r²SCAN puts Cu's and Ag's filled d levels too high, so such a compound's gap is typically 0.6 to 1.1 eV too narrow, and can close."], "values": {"mean_charges_e": {"La": 1.92, "Bi": 1.37, "Cu": 0.48, "S": -1.14}, "charges_of_unlike_sites_e": {"S1": -1.21, "S2": -1.09, "S3": -1.16, "S4": -1.04, "S5": -1.19}, "mean_basin_volumes_Å3": {"La": 20.7, "Bi": 21.3, "Cu": 13.3, "S": 25.9}}, "structure": {"cell": {"a": 12.06, "b": 3.998, "c": 17.075}, "sites": [["La", "4c", 0.0352, 0.25, 0.1733], ["La", "4c", 0.3741, 0.25, 0.0971], ["Bi", "4c", 0.2996, 0.25, 0.8629], ["Cu", "4c", 0.4099, 0.25, 0.4972], ["S", "4c", 0.0102, 0.25, 0.7017], ["S", "4c", 0.0854, 0.25, 0.9262], ["S", "4c", 0.106, 0.25, 0.4687], ["S", "4c", 0.2624, 0.25, 0.2655], ["S", "4c", 0.3087, 0.25, 0.6095]], "relaxed_in": "r²SCAN", "starting_structure": "a calculated one from the Materials Project"}, "ground_state": {"method": "r²SCAN", "program": "our DFT code", "energy_above_hull_meV_per_atom": 0, "magnetic_order": "none"}, "run_times": {"this_property": ["Our DFT code, r²SCAN single point with Bader charges (36 atoms, 60 k-points): 20 s on 16 vCPUs (AMD EPYC)."]}}